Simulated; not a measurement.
{"fragment": "AlH(iPr-amd)", "formula": "AlC8H18N2", "abbreviations": {"iPr-amd": "N,N'-diisopropylacetamidinate, C8H17N2"}, "face": "Co(0001)", "about": "Part of a network of reactions for the thermal atomic layer deposition of Co on itself. The slab was cut from the crystal at rev-vdW-DF2's lattice (a = 2.478, c = 4.003 Å), and is 6.0 Å thick, with its lowest 50% of atoms held. It's a magnet in rev-vdW-DF2, with up to 1.7 μB on an atom, and the learned potentials that proposed its structures take no spin. In rev-vdW-DF2's tests of this slab with Cl, CO and an adatom, a finer k-mesh than the energies' moved an energy of adsorption by up to 0.02 eV (1.2%), a wider cell (where the site was the same) by 0.01 eV (0.7%), and more held layers by 0.02 eV (0.9%), where the percentages are of those energies' mean size. r²SCAN+rVV10 makes the clean slab a stronger magnet than rev-vdW-DF2 does (1.80 μB an atom against 1.67), and can stand apart on it: counted from CH₄ and H₂, it puts a C atom 0.67 eV higher, against at most 0.13 on the pure metals without spin.", "method": "Plane-wave PAW DFT. rev-vdW-DF2 made the structures and vibrations, from starts that learned potentials proposed, and r²SCAN+rVV10, optB88-vdW and RPBE are single points on those structures. optB88-vdW is close kin to rev-vdW-DF2, so their agreement shows little, and RPBE has no dispersion, so it binds large fragments too weakly. A star marks what is adsorbed. Each fragment is alone in its cell on a clean face, where a film that grows is crowded and rough. Energies are electronic, with no zero-point energy unless they say so. The slab is Co100, with its lowest 50 atoms held, in a cell of 1.33 nm² by 25 Å, with a dipole correction. Its k-mesh is 2×2 shifted for structures and 2×2 shifted for energies, which are extrapolated from a Gaussian smearing of 0.2 eV. Each energy had a search for lower electronic states. rev-vdW-DF2's also tested for a magnet, and the other methods have spin only where it found one. Free molecules and solids were relaxed in rev-vdW-DF2 too, in cells and meshes of their own, and each method has one cutoff for them and the slab. Atoms count as bonded within 1.22 times the sum of their covalent radii plus 0.1 Å, and hollows of different stacking aren't told apart. Wavenumbers are with the slab held still, so by the reduced mass the stretch of a bond to one of its atoms is too low, by up to about half where that atom is much the lighter.", "search": "The learned potential PET-MAD relaxed 112 starts, which were made by docking it at random sites. It then tried 96 changes to the lowest. Another learned potential relaxed 144 more starts. DFT relaxed 6 of the proposed structures. Its state came from none of those searches' starts, but from a second search or a saddle's descent.", "known_errors": ["Against 9 binding energies of H, O and small molecules on Ru, Rh and Ir, derived from measurements, the mean absolute error was 0.33 eV (29% of the mean size) in rev-vdW-DF2, 0.49 (43%) in r²SCAN+rVV10, 0.33 (29%) in optB88-vdW and 0.29 (25%) in RPBE. In rev-vdW-DF2, all of them were too strong. RPBE's error is mostly that of NH₃ and two alkanes, which it binds too weakly or not at all. In rev-vdW-DF2, 7 differences between them of over 0.2 eV (0.61 on average) were 25% off, and 100% had the right sign. So rev-vdW-DF2 missed our pass mark (0.2 eV and 25%, with differences under 50% off and 85% right in sign). Trends between faces are barely tested. No measured case had a halogen, a precursor or a large ligand, or was on Mo or a compound.", "In all 26 whole reactions that were checked against tabulated enthalpies (of metal halides, carbonyls and RuO₄), all four methods put the way from the gaseous precursor to the film too far uphill, by a mean 1.6 to 1.9 eV a molecule (47% to 57% of the mean size). Their spread doesn't show this error, and how it's shared among the steps is unknown.", "A random 75 early fragments were searched again, about three times as hard and from another seed. In rev-vdW-DF2 that found a state over 0.1 eV lower (3% of a mean formation energy) in 6 of them, by at most 0.8 eV. The larger ones among them had had about 50 to 65 starts on PET-MAD, where later ones have 112."], "first_starts_that_became_something_else_on_PET-MAD": {"Al(iPr-amd)* + H*": 77, "AlH(CH3CH(CH3)NC(CH2)NCH(CH3)CH3)* + H*": 5, "Al(CH3CH(CH3)NC(CH2)NCH(CH3)CH3)* + 2 H*": 5, "AlH(CH3CH(CH3)NC)(CH3C(CH3)N)(CH)* + 3 H*": 1, "others": 1}, "formation_energy_eV": {"reaction": "Al(solid) + 8 CH4(g) + 2 NH3(g) → AlH(iPr-amd)* + 10 H2(g)", "rev-vdW-DF2": 4.51, "r²SCAN+rVV10": 5.31, "optB88-vdW": 4.2, "RPBE": 8.45, "range": "4.25 eV, 76% of their mean size (1.11 eV without RPBE)", "signs": "agree"}, "in_rev-vdW-DF2": {"bonded": "Al to 3 Co; N to 2 Co", "bonds_to_the_slab_Å": {"Al1–Co(s)": [2.35, 2.52, 2.71], "N18–Co(s)": [2.04, 2.1]}, "own_bonds_Å": {"C2–C6": 1.51, "Al1–N7": 1.98, "C6–N7": 1.31, "N7–C8": 1.48, "C8–C10": 1.52, "C8–C14": 1.53, "C6–N18": 1.41, "N18–C19": 1.51, "C19–C21": 1.53, "C19–C25": 1.53, "Al1–H29": 1.6}, "bader_charge_e": 0.56, "bader_charges_e": {"Al1": 1.91, "C2": 0.0, "C6": 0.93, "N7": -1.34, "C8": 0.33, "C10": 0.01, "C14": 0.03, "N18": -1.05, "C19": 0.3, "C21": 0.01, "C25": 0.01}, "work_function_eV": {"clean": 5.22, "with_it": 3.9}, "d_band_centre_of_the_bonded_atoms_when_clean_eV": -1.39, "moment_of_the_cell_μB": {"clean": 165.6, "with_it": 164.18}, "largest_move_of_a_slab_atom_Å": 0.2, "wavenumbers_cm-1": "46 62 78 81 93 106 126 136 157 172 179 211 221 232 250 263 274 295 308 313 365 376 389 422 437 462 486 544 594 610 656 752 826 860 877 890 900 920 932 950 996 1016 1086 1094 1107 1121 1131 1148 1204 1224 1288 1331 1338 1342 1348 1358 1365 1368 1403 1413 1415 1425 1429 1431 1441 1444 1448 1454 1501 1807 2644 2904 2906 2924 2929 2946 2950 2972 2975 2984 2995 3005 3005 3010 3018 3023 3066", "poses_and_their_eV_above_it_on_the_structures_mesh": [["Al to 3 Co; N to 2 Co", 0.0], ["Al to 3 Co; C to 1 Co; N to 1 Co; N to 2 Co", 0.09], ["Al to 3 Co; C to 1 Co; N to 2 Co; N to 1 Co", 0.17]], "structure_Å": "Al1 0.00 0.00 2.07; C2 2.12 3.51 3.19; H3 2.09 3.55 4.30; H4 1.89 4.50 2.78; H5 3.16 3.27 2.91; C6 1.19 2.46 2.64; N7 1.34 1.19 2.91; C8 2.39 0.71 3.84; H9 3.26 1.38 3.76; C10 2.83 -0.70 3.48; H11 1.99 -1.41 3.49; H12 3.29 -0.73 2.47; H13 3.58 -1.05 4.20; C14 1.83 0.76 5.27; H15 2.61 0.43 5.98; H16 0.97 0.08 5.36; H17 1.51 1.77 5.55; N18 0.10 2.84 1.82; C19 -1.00 3.50 2.62; H20 -1.82 3.71 1.87; C21 -0.67 4.85 3.25; H22 -1.61 5.34 3.54; H23 -0.15 5.51 2.54; H24 -0.05 4.74 4.15; C25 -1.63 2.54 3.63; H26 -2.48 3.03 4.12; H27 -2.00 1.63 3.14; H28 -0.91 2.25 4.41; H29 -0.69 -0.71 3.32; Co(s) -1.70 -0.52 0.02; Co(s) -0.47 1.63 0.20; Co(s) 0.79 -0.58 -0.07; Co(s) 0.75 3.73 0.11"}, "doubts": ["Some of these results are doubtful; see the notes after them."], "notes_on_the_results": {"doubts": ["In DFT 3 of its 6 starts didn't stay whole, and the lowest of those became Al(iPr-amd)* + H*, so this minimum may be a high and short-lived one, whose energy is no guide to how strongly the face binds it."]}, "run_times": ["a search for a fragment's poses with the learned potential PET-MAD (129 atoms): 2,098 s on 16 vCPUs (Intel Xeon).", "relaxations with a learned potential, and not DFT (129 atoms): 48 s on one shared H100.", "rev-vdW-DF2 relaxation of a slab, 7 runs (100 to 129 atoms): 218 to 1,729 s each on 16 vCPUs (AMD EPYC, Intel Xeon).", "rev-vdW-DF2 single point on a slab, with a search for lower electronic states, 4 runs (100 to 129 atoms): 387 to 685 s each on 16 vCPUs (Intel Xeon).", "r²SCAN+rVV10 single point on a slab, with a search for lower electronic states, 2 runs (100 to 129 atoms): 752 to 836 s each on 16 vCPUs (Intel Xeon).", "optB88-vdW single point on a slab, with a search for lower electronic states, 2 runs (100 to 129 atoms): 289 to 503 s each on 16 vCPUs (AMD EPYC, Intel Xeon).", "RPBE single point on a slab, with a search for lower electronic states, 2 runs (100 to 129 atoms): 287 to 297 s each on 16 vCPUs (AMD EPYC).", "rev-vdW-DF2 force constants of an adsorbate by finite differences in the DFT code, 5 runs (129 atoms): 1,402 to 2,990 s each on 16 vCPUs (AMD EPYC, Intel Xeon)."]}